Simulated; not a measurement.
{"material": "amorphous SiO₂/largely crystalline HfO₂ with an oxide layer of 75% Ge and 25% Nb", "family": "dipole layers between amorphous silica and largely crystalline hafnia", "design": {"dopant": "Nb", "codopant": "Ge", "share": 75}, "added_cations_1e14_per_cm2": {"Ge": 5.44, "Nb": 1.81}, "method": "Learned potentials made this structure. NEP89 quenched the two films, and PET-MAD relaxed them, and then, with every mass set to 25 u, melted the middle of the stack at 5000 K, held it at 3200 K for 4.5 ps, cooled it to 1400 K in 9 ps and then to 100 K, and relaxed it. r²SCAN at 500 eV (PAW, Γ point, dipole correction) then relaxed it for up to 12 steps, towards 0.12 eV/Å. Atoms tagged 0 stayed where the potentials put them, and those tagged 2 moved as one body. The undoped stacks' and crystalline oxides' values were calculated beforehand in the DFT code, with the same PAW files. A threshold shift is the vacuum step of a blank, which is the same stack with a layer of HfO₂, less this stack's.", "check_against_measurements": "This method missed its check: for six elements, differences between mean shifts were 0.32 V off, where 0.25 was allowed and predicting no change gives 0.44. That supports a large change's direction, and not its size. The other quantities are unchecked. No measured shift was compared for Ge. No measured shift was compared for Nb.", "limits": "There is no silicon channel, gate metal or fixed charge, and the layer was put at the interface by hand. The potentials have no explicit long-range electrostatics. PET-MAD's energies favour large dipoles more than r²SCAN's do, so it probably exaggerates differences between layers. The slab's free faces can set its gap. The melt's height is fixed by an assumed volume for each oxide, which the added thickness mostly repeats.", "note": "This is one small glass. Its step scatters from glass to glass by 0.6 to 1.2 V, depending on the layer, so only the mean of many is a prediction. A state's shares are as the DFT code divides it among the atoms, and another division would give other shares.", "zero_of_the_shifts": "The blank only adds HfO₂ to HfO₂, which should shift nothing, yet its vacuum step lies 0.26 ± 0.05 V from that of the stack with no layer, for an unknown cause. So the zero of these shifts is unsure by about that much, and those from the blank were mostly more negative than the measured ones. This layer's mean shift is negative from the blank and positive from the stack with no layer, so the calculation doesn't show which way it moves a threshold.", "threshold_shift_of_all_cells_V": {"mean": -0.084, "standard_error": 0.078, "cells": 128, "mean_from_the_stack_with_no_layer": 0.18}, "r2SCAN": {"vacuum_step_hafnia_less_silica_eV": -1.389, "slab_gap_eV": 3.777, "highest_filled_state_shares": {"O": 0.95, "Si": 0.0, "Hf": 0.04, "Ge": 0.01, "Nb": 0.0}, "lowest_empty_state_shares": {"O": 0.33, "Si": 0.0, "Hf": 0.04, "Ge": 0.01, "Nb": 0.62}, "threshold_shift_V": 0.438, "largest_force_left_eV_per_angstrom": 0.084, "dopants": {"Ge": {"effective_coordination_number": 4.21, "oxygen_bond_angstrom": 1.781, "share_of_its_oxygens_on_Si": 0.26, "share_of_its_oxygens_on_Hf": 0.65}, "Nb": {"effective_coordination_number": 4.15, "oxygen_bond_angstrom": 1.862, "share_of_its_oxygens_on_Si": 0.38, "share_of_its_oxygens_on_Hf": 0.25}}, "Si_O_Si_bridges": 42, "oxygens_on_one_Si": 12, "O_O_bonds": 0}, "structure_from_the_learned_potentials": {"cell_angstrom": [10.5, 10.5, 29.0], "elements": "O O O O Si O O Si O O O Si O O Si O O Si O O O O O O O O O O Si O Si O Si O O Si O Si O O O O Si O Si O O Si O O Si Si Si O O Si O O O O O Si Si O Si Si O Si Si Si O O O O O O O O O O Hf Hf Hf Hf Hf O Hf O O Hf Hf O O O O O O O O Hf O O O Hf Hf O Hf O O Hf Hf O Hf O O Hf O O O O O O Hf O O Hf Hf Hf O O Hf Hf Hf O Hf O O O O O O O O O O Ge O Nb O Ge Ge O Ge O O O Ge Ge O O O O O Nb O O O O O", "tags": "0100001010110000100011001011011001110111011010101010100011111110001101102121212122212111221212222211221212211112222121111221121121112222111112211111111111111111111111111", "positions_angstrom": [[1.927, 1.31, 7.565], [9.445, 3.13, 16.002], [3.949, 4.829, 5.794], [0.362, 1.265, 5.444], [1.901, 1.433, 5.932], [4.692, 8.739, 5.31], [8.772, 5.02, 11.351], [2.369, 4.428, 5.924], [10.236, 1.626, 11.76], [0.579, 6.617, 7.368], [2.275, 8.251, 10.478], [7.511, 5.834, 10.741], [9.398, 4.539, 7.145], [5.057, 4.369, 7.995], [8.849, 8.543, 5.99], [2.846, 0.21, 5.418], [0.66, 9.632, 12.027], [0.757, 1.27, 8.682], [10.086, 7.746, 5.268], [2.122, 8.178, 5.789], [8.77, 10.202, 12.528], [0.164, 5.286, 14.584], [7.41, 8.107, 5.357], [7.438, 3.297, 8.37], [5.224, 2.56, 9.796], [5.612, 6.641, 6.604], [4.734, 8.021, 9.566], [4.207, 7.986, 12.366], [5.364, 5.053, 6.564], [0.724, 4.057, 11.739], [3.43, 1.32, 12.972], [6.166, 9.104, 7.428], [8.04, 3.655, 6.893], [2.301, 2.021, 12.038], [0.12, 5.208, 9.467], [8.765, 8.139, 9.195], [9.86, 1.13, 7.877], [10.249, 0.318, 12.695], [4.674, 1.136, 11.941], [0.941, 2.518, 9.679], [2.357, 2.89, 5.37], [7.889, 9.199, 10.105], [8.132, 7.897, 15.51], [6.804, 4.389, 6.083], [0.981, 2.543, 11.307], [1.598, 4.3, 7.38], [3.969, 6.016, 11.019], [5.981, 8.136, 6.12], [6.414, 9.538, 12.498], [1.528, 5.65, 5.169], [5.475, 1.169, 10.542], [9.491, 1.085, 6.29], [6.046, 3.735, 9.099], [8.904, 10.156, 5.838], [3.611, 9.394, 7.616], [0.962, 7.053, 5.851], [5.719, 8.796, 17.596], [10.246, 8.261, 9.821], [8.074, 6.708, 9.497], [1.056, 10.454, 9.577], [6.417, 4.782, 10.246], [7.576, 10.066, 11.447], [3.715, 7.628, 10.786], [8.875, 8.168, 7.564], [4.966, 9.235, 8.507], [0.256, 5.11, 7.883], [6.74, 6.742, 11.829], [10.353, 5.211, 11.048], [3.306, 9.262, 6.016], [0.925, 9.137, 10.49], [5.096, 0.027, 9.464], [8.444, 2.309, 6.07], [2.593, 6.536, 23.769], [0.51, 8.358, 18.901], [2.589, 1.286, 23.772], [3.787, 2.161, 14.305], [6.091, 8.976, 23.827], [1.504, 2.268, 16.3], [4.338, 1.326, 21.817], [6.328, 3.917, 16.189], [9.592, 5.164, 22.297], [4.341, 2.579, 23.401], [0.842, 7.828, 23.399], [9.562, 4.147, 17.877], [7.84, 7.828, 23.399], [9.192, 8.2, 16.699], [1.02, 6.485, 19.548], [9.556, 0.278, 20.144], [7.84, 1.328, 21.816], [0.842, 2.578, 23.4], [0.871, 1.513, 19.762], [2.592, 8.976, 23.831], [5.588, 7.982, 20.094], [0.843, 4.05, 22.011], [0.837, 1.327, 21.815], [2.592, 3.727, 23.829], [9.59, 6.532, 23.769], [7.838, 6.578, 21.814], [0.584, 5.354, 18.018], [9.571, 9.577, 18.051], [6.09, 6.535, 23.769], [9.592, 3.724, 23.822], [9.286, 0.663, 16.576], [2.594, 10.414, 22.302], [2.327, 9.437, 18.345], [6.091, 1.286, 23.772], [6.091, 5.165, 22.298], [4.385, 2.933, 17.915], [9.944, 2.838, 19.322], [6.12, 4.019, 18.335], [4.199, 1.619, 19.592], [7.841, 9.301, 22.011], [6.091, 10.415, 22.302], [9.592, 8.972, 23.822], [6.092, 3.726, 23.826], [7.779, 1.436, 19.682], [4.339, 6.576, 21.812], [1.676, 7.78, 14.187], [7.948, 5.302, 18.265], [2.512, 2.582, 19.76], [7.73, 10.315, 18.445], [4.341, 4.049, 22.012], [4.341, 7.827, 23.399], [0.811, 0.278, 18.125], [6.301, 5.381, 20.14], [7.842, 2.579, 23.4], [7.48, 2.285, 15.959], [3.376, 2.935, 16.098], [4.341, 9.299, 22.012], [2.655, 5.458, 20.207], [5.276, 5.805, 15.679], [4.374, 6.518, 19.621], [9.593, 10.414, 22.3], [0.845, 9.301, 22.013], [2.592, 5.164, 22.299], [7.841, 4.051, 22.01], [6.09, 0.089, 20.136], [2.569, 9.324, 16.291], [6.018, 2.627, 19.88], [7.102, 1.39, 14.226], [4.356, 7.522, 15.14], [9.592, 1.282, 23.772], [0.84, 6.575, 21.815], [8.07, 7.996, 19.288], [4.944, 10.109, 15.03], [6.569, 9.06, 19.163], [9.568, 5.686, 20.188], [3.164, 8.821, 14.602], [3.942, 0.278, 17.947], [5.218, 10.242, 16.794], [6.528, 10.255, 14.092], [2.598, 0.013, 20.119], [7.91, 6.306, 19.828], [5.253, 5.328, 13.713], [0.159, 0.79, 14.194], [7.788, 2.738, 18.061], [5.101, 6.365, 12.39], [10.496, 1.624, 15.756], [0.291, 6.548, 11.845], [9.024, 7.63, 14.158], [7.052, 0.994, 10.897], [7.088, 6.717, 15.742], [3.495, 4.763, 15.806], [0.14, 6.774, 13.739], [2.872, 7.598, 18.885], [2.928, 10.34, 13.43], [5.063, 5.736, 17.882], [6.155, 1.161, 16.837], [7.407, 9.331, 15.252]]}, "structure_after_r2SCAN": {"cell_angstrom": [10.5, 10.5, 29.0], "elements": "O O O O Si O O Si O O O Si O O Si O O Si O O O O O O O O O O Si O Si O Si O O Si O Si O O O O Si O Si O O Si O O Si Si Si O O Si O O O O O Si Si O Si Si O Si Si Si O O O O O O O O O O Hf Hf Hf Hf Hf O Hf O O Hf Hf O O O O O O O O Hf O O O Hf Hf O Hf O O Hf Hf O Hf O O Hf O O O O O O Hf O O Hf Hf Hf O O Hf Hf Hf O Hf O O O O O O O O O O Ge O Nb O Ge Ge O Ge O O O Ge Ge O O O O O Nb O O O O O", "tags": "0100001010110000100011001011011001110111011010101010100011111110001101102121212122212111221212222211221212211112222121111221121121112222111112211111111111111111111111111", "positions_angstrom": [[1.927, 1.31, 7.565], [9.425, 2.925, 15.763], [3.949, 4.829, 5.794], [0.362, 1.265, 5.444], [1.901, 1.433, 5.932], [4.692, 8.739, 5.31], [8.805, 5.058, 11.393], [2.369, 4.428, 5.924], [10.242, 1.505, 11.726], [0.579, 6.617, 7.368], [2.288, 8.193, 10.322], [7.52, 5.804, 10.751], [9.398, 4.539, 7.145], [5.057, 4.369, 7.995], [8.849, 8.543, 5.99], [2.846, 0.21, 5.418], [0.679, 9.501, 11.945], [0.757, 1.27, 8.682], [10.086, 7.746, 5.268], [2.122, 8.178, 5.789], [8.77, 10.071, 12.413], [0.2, 5.13, 14.516], [7.41, 8.107, 5.357], [7.438, 3.297, 8.37], [5.223, 2.529, 9.75], [5.612, 6.641, 6.604], [4.769, 7.978, 9.517], [4.14, 7.82, 12.276], [5.364, 5.053, 6.564], [0.672, 3.948, 11.762], [3.44, 1.193, 12.899], [6.166, 9.104, 7.428], [8.04, 3.655, 6.893], [2.308, 1.93, 11.998], [0.116, 5.143, 9.461], [8.761, 8.085, 9.167], [9.86, 1.13, 7.877], [10.256, 0.162, 12.609], [4.736, 1.147, 11.93], [0.944, 2.494, 9.686], [2.357, 2.89, 5.37], [7.88, 9.196, 9.967], [8.136, 7.652, 15.242], [6.804, 4.389, 6.083], [0.972, 2.455, 11.308], [1.598, 4.3, 7.38], [3.942, 5.919, 10.841], [5.981, 8.136, 6.12], [6.388, 9.429, 12.279], [1.528, 5.65, 5.169], [5.505, 1.161, 10.52], [9.491, 1.085, 6.29], [6.045, 3.722, 9.092], [8.904, 10.156, 5.838], [3.611, 9.394, 7.616], [0.962, 7.053, 5.851], [5.654, 8.579, 17.34], [10.238, 8.174, 9.791], [8.063, 6.663, 9.487], [1.034, 10.413, 9.53], [6.446, 4.715, 10.278], [7.582, 10.022, 11.319], [3.701, 7.538, 10.666], [8.875, 8.168, 7.564], [4.966, 9.235, 8.507], [0.256, 5.11, 7.883], [6.687, 6.693, 11.808], [10.386, 5.144, 11.042], [3.306, 9.262, 6.016], [0.932, 9.063, 10.399], [5.084, 0.001, 9.483], [8.444, 2.309, 6.07], [2.621, 6.216, 23.471], [0.547, 8.052, 18.604], [2.617, 0.967, 23.474], [3.714, 1.966, 14.287], [6.119, 8.656, 23.529], [1.417, 2.138, 16.288], [4.366, 1.007, 21.519], [6.316, 3.684, 15.948], [9.62, 4.845, 21.999], [4.369, 2.26, 23.103], [0.87, 7.509, 23.101], [9.597, 3.897, 17.659], [7.868, 7.509, 23.101], [9.24, 7.929, 16.402], [1.077, 6.194, 19.266], [9.595, -0.047, 19.849], [7.868, 1.009, 21.518], [0.869, 2.259, 23.102], [0.886, 1.206, 19.465], [2.62, 8.657, 23.533], [5.629, 7.688, 19.824], [0.871, 3.73, 21.713], [0.865, 1.008, 21.517], [2.62, 3.408, 23.531], [9.618, 6.213, 23.471], [7.866, 6.259, 21.516], [0.67, 5.032, 17.762], [9.589, 9.274, 17.795], [6.117, 6.216, 23.471], [9.619, 3.405, 23.524], [9.265, 0.448, 16.408], [2.622, 10.095, 22.004], [2.365, 9.153, 18.075], [6.119, 0.967, 23.474], [6.119, 4.846, 22.0], [4.379, 2.756, 17.742], [9.933, 2.52, 19.082], [6.153, 3.763, 18.089], [4.226, 1.367, 19.363], [7.869, 8.982, 21.713], [6.119, 10.096, 22.004], [9.62, 8.653, 23.524], [6.12, 3.407, 23.528], [7.814, 1.155, 19.381], [4.367, 6.257, 21.514], [1.676, 7.668, 14.143], [7.982, 5.064, 17.966], [2.512, 2.283, 19.534], [7.747, 10.018, 18.174], [4.369, 3.73, 21.714], [4.369, 7.508, 23.101], [0.843, -0.039, 17.819], [6.339, 5.084, 19.858], [7.87, 2.26, 23.102], [7.474, 2.068, 15.731], [3.282, 2.818, 16.015], [4.369, 8.98, 21.714], [2.701, 5.15, 19.916], [5.293, 5.563, 15.446], [4.395, 6.248, 19.339], [9.621, 10.095, 22.002], [0.873, 8.982, 21.715], [2.62, 4.845, 22.001], [7.869, 3.732, 21.712], [6.094, -0.2, 19.852], [2.804, 9.085, 16.076], [6.067, 2.339, 19.626], [7.117, 1.184, 14.013], [4.484, 7.303, 14.816], [9.619, 0.963, 23.474], [0.868, 6.256, 21.517], [8.084, 7.718, 18.997], [4.978, 9.935, 14.792], [6.572, 8.785, 18.871], [9.592, 5.359, 19.879], [3.273, 8.608, 14.328], [3.922, 0.105, 17.713], [5.172, 10.052, 16.563], [6.555, 10.052, 13.9], [2.618, -0.294, 19.842], [7.939, 6.031, 19.536], [5.178, 5.024, 13.472], [0.217, 0.574, 14.107], [7.814, 2.51, 17.814], [5.05, 6.18, 12.247], [10.481, 1.428, 15.634], [0.464, 6.45, 11.784], [9.001, 7.412, 13.871], [7.092, 0.986, 10.829], [7.107, 6.466, 15.487], [3.461, 4.626, 15.647], [0.188, 6.618, 13.668], [2.889, 7.308, 18.628], [2.979, 10.17, 13.212], [5.121, 5.505, 17.613], [6.178, 0.93, 16.659], [7.422, 9.096, 15.031]]}, "run_times": ["melt and quench of 2 cells with the learned potential PET-MAD, 64 runs (169 atoms): 3,325 to 6,371 s each on 4 vCPUs (AMD EPYC, Intel Xeon).", "r²SCAN relaxation, 128 runs (169 atoms): 109 to 1,990 s each on 16 vCPUs (AMD EPYC, Intel Xeon).", "HSE06 single point, 4 runs (169 atoms): 419 to 728 s each on 16 vCPUs (AMD EPYC, Intel Xeon)."]}